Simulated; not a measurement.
{"formula": "LaPt2B2C", "space_group": "I4/mmm", "property": "plasma frequency and Fermi velocity", "method": {"name": "r²SCAN", "program": "The DFT code and BoltzTraP2 26.3.1", "known_error": "In our tests on 28 metals, its plasma frequencies missed the measured ones by 13% in the median and were mostly too high, most of all in the magnets Fe and FeSn, at 1.7 and 2.6 times the measured."}, "notes": ["BoltzTraP2 interpolated the bands from 556 irreducible k-points. The sums over the Fermi surface are at 300 K, without spin–orbit coupling. The plasma frequency is Drude's, unscreened. All electrons are taken to have one mean free path λ, which isn't calculated. Correlations that make electrons heavier are left out."], "structure": {"cell": {"a": 3.883, "c": 10.75}, "sites": [["La", "2a", 0, 0, 0], ["Pt", "4d", 0, 0.5, 0.25], ["B", "4e", 0, 0, 0.362], ["C", "2b", 0, 0, 0.5]], "relaxed_in": "r²SCAN", "starting_structure": "a calculated one from the Materials Project"}, "values": {"plasma_frequency_eV": 4.78, "rms_fermi_velocity_1e5_m_per_s": 5.87, "resistivity_times_mean_free_path_1e-16_ohm_m2": 13.4, "lowest_plasma_frequency_eV": 4.7, "highest_plasma_frequency_eV": 4.93, "resistivity_times_mean_free_path_along_best_axis_1e-16_ohm_m2": 12.5, "resistivity_times_mean_free_path_along_worst_axis_1e-16_ohm_m2": 14.0}, "ground_state": {"method": "r²SCAN", "program": "dft", "energy_above_hull_meV_per_atom": 20, "magnetic_order": "none"}, "notes_on_the_results": {"notes": ["The plasma frequency is 4.70 eV in the ab plane and 4.93 along c, with a root mean square of 4.78.", "The resistivity times λ is 14.0 × 10⁻¹⁶ Ω m² in the ab plane and 12.5 along c, with a harmonic mean of 13.4."]}, "run_times": {"this_property": ["r²SCAN single point with band energies, 4 runs (6 atoms, 576 k-points): from 7 s (bands at 89 k-points) to 11 s (bands at 320 k-points) on 4 vCPUs (AMD EPYC), summing to 38 s.", "r²SCAN single point with band energies (6 atoms, 576 k-points, bands at 556 k-points): 7 s on 16 vCPUs (AMD EPYC).", "BoltzTraP2, band interpolation and Boltzmann transport, 3 runs (6 atoms, 4 bands): from 6 s (89 irreducible k-points) to 8 s (556 irreducible k-points) on 4 vCPUs (AMD EPYC), summing to 21 s.", "Together these used 5.8 vCPU-minutes."]}}